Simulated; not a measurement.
{"formula": "ZrPt4", "space_group": "Imma", "property": "optical response and colour of a metal", "method": {"name": "r²SCAN", "program": "dft", "known_error": "In our tests on 21 metals, its reflectance near 633 nm missed the measured one by 4 percentage points in the median, but by 19 to 28 in copper, TiN and AuAl₂, and in an earlier test by 38 in VN."}, "notes": ["The spectrum is that of independent particles, without local fields or spin–orbit coupling. The free electrons' damping isn't calculated, but taken as 0.1 eV. The transitions between bands are smeared by 0.1 eV, and their lifetimes, which would smooth peaks and dips, are left out.", "A reflectance is a flat surface's at normal incidence, and the colour is that of its mirror reflection in daylight. They and ε are means over polarisations. The film is free-standing and has that mean ε, and the sunlight is AM1.5G. The sphere is far smaller than the wavelength, and a value for a range is a mean over photon energy.", "The lowest plasmon is taken as the first energy at which ε₁ rises through zero with an ε₂ under 2, or under 5 if that zero is sharp. The strongest peak of energy loss can lie far higher. Over 8 eV ε₁ often grazes zero, so the plasmon can be many eV wide, and another zero could have counted. Its energy hasn't been tested against measurement."], "structure": {"cell": {"a": 4.136, "b": 5.62, "c": 14.07}, "sites": [["Zr", "4e", 0, 0.25, 0.3909], ["Pt", "4a", 0, 0, 0], ["Pt", "4e", 0, 0.25, 0.5961], ["Pt", "8h", 0, 0.0086, 0.8084]], "relaxed_in": "r²SCAN", "starting_structure": "a calculated one from the Alexandria database"}, "values": {"unscreened_plasma_energy_of_free_electrons_eV": 3.64, "least_unscreened_plasma_energy_over_polarisations_eV": 2.76, "polarisation_of_plasmon_and_onset": "along b", "lowest_plasmon_eV": 12.02, "interband_onset_eV": null, "reflectance_percent": {"450 nm": 57, "550 nm": 59, "633 nm": 59, "650 nm": 59}, "permittivity_at_633_nm": {"ε1": 3.3, "ε2": 32}, "interband_ε2": {"0.5 eV": 64, "0.75 eV": 39, "1 eV": 40, "1.25 eV": 37, "1.5 eV": 36, "2 eV": 31, "3 eV": 23, "5 eV": 10}, "colour_CIELAB": {"L*": 81, "a*": 0, "b*": 2, "C*": 2}, "sunlight_absorbed_by_an_opaque_piece_percent": 40, "daylight_through_a_10_nm_film_percent": 15, "width_of_hyperbolic_range_eV": 0.0, "absorption_of_a_small_sphere_in_water_um2_per_um3": {"400 to 700 nm": 9.8, "700 to 1350 nm": 3.5}, "mean_interband_ε2_from_800_to_2500_nm": 41}, "ground_state": {"method": "r²SCAN", "program": "dft", "energy_above_hull_meV_per_atom": 53, "magnetic_order": "none"}, "notes_on_the_results": {"notes": ["The free electrons' plasma energy is 3.64 eV (4.0 along a, 4.0 along b and 2.8 along c). The plasmon is given for light polarised along b, where the crystal conducts best. That polarisation's ε₁ first rises through zero at 0.82 eV, but with an ε₂ of 32 that is too damped to count as a plasmon. The lowest zero that is sharp, or has little loss, is the plasmon at 12.02 eV.", "For light polarised along b, the ε₂ of the transitions between bands is already over 1 at 0.3 eV, the lowest energy that is looked at, so no onset is given. A clear window, in which it stays under 1 just above the plasmon, is looked for only where the plasmon lies under 5 eV.", "At 633 nm, by axis, ε is −0.69 + 37i along a, 8.9 + 27i along b and 1.7 + 31i along c. Depending on the polarisation, it reflects 63% along a, 55% along b and 60% along c, a contrast of 8 points.", "The absorption of a small sphere of it in water has no strong, clear peak between 0.5 and 5 eV, but rises to 52 μm² per μm³ by 5 eV. The sphere's plasmon needs ε₁ near −3.5 and a small ε₂.", "From 1.92 eV to 3.05 eV, ε₁ is negative for one polarisation and positive for another, and that is the widest of several such stretches. But to count as hyperbolic it has to be larger in size than ε₂ in both, and no such range is 0.05 eV wide. Within that stretch it comes nearest at 2.20 eV, where ε is −4.9 + 28i along a, 6.4 + 29i along b and 1.5 + 29i along c.", "The remaining notes are on the crystal's structure and ground state.", "Another structure of this formula, one built by analogy with a form of HfPt₄, in space group P4/mmm, lies 35 meV per atom below the crystal."]}, "run_times": {"this_property": ["r²SCAN single point with independent-particle optics (10 atoms, 384 k-points, 186 bands, k·p interpolation between the k-points): 4.9 min on 4 vCPUs (Intel Xeon)."]}}